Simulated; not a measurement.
{"formula": "CoGe13Si17P", "space_group": "Pm", "property": "Bader charges", "method": {"name": "r²SCAN, with Bader's analysis of the density", "program": "our DFT code", "known_error": "In our tests on over 100 crystals, our DFT code's and VASP's mean charges of an element differed by 0.01 e in the median, and by about 0.3 e at most, in perchlorates, where our DFT code's match a calculation with all the electrons."}, "notes": ["Sites are numbered by element in the order of the structure's list, and are given only where an element's atoms differ by 0.05 e or more.", "A Bader charge is not an oxidation state: in a salt it's usually smaller, and in an alloy it also counts how the atoms share the space.", "Our own script averages the atoms' charges, and gives any maximum of the density on a bond between two like atoms of a non-metal or metalloid to those atoms.", "Electrons between the atoms, as in an electride, count as an atom's unless the density has a maximum there.", "The remaining notes are on the crystal's structure and ground state.", "r²SCAN puts the magnetic metals Cr, Fe and Co too low in energy beside many of their compounds, so one that has been made can seem unstable, most of all where that element is among its competing phases."], "values": {"mean_charges_e": {"Co": -0.31, "Ge": -0.19, "Si": 0.21, "P": -0.82}, "charges_of_unlike_sites_e": {"Ge1": -0.28, "Ge2": -0.33, "Ge3": -0.17, "Ge4": -0.19, "Ge5": -0.09, "Ge6": -0.11, "Ge7": -0.19, "Ge8": -0.1, "Ge9": -0.1, "Ge10": -0.1, "Ge11": -0.28, "Ge12": -0.28, "Ge13": -0.28, "Si1": 0.08, "Si2": 0.27, "Si3": 0.19, "Si4": 0.27, "Si5": 0.53, "Si6": 0.27, "Si7": 0.39, "Si8": 0.02, "Si9": 0.1, "Si10": 0.09, "Si11": 0.1, "Si12": 0.09, "Si13": 0.48, "Si14": 0.12, "Si15": 0.28, "Si16": 0.25, "Si17": 0.1}, "mean_basin_volumes_Å3": {"Co": 15.8, "Ge": 22.6, "Si": 19.5, "P": 22.0}}, "structure": {"cell": {"a": 5.494, "b": 3.912, "c": 30.805, "beta": 90.03}, "sites": [["Co", "1a", -0.0013, 0, 0], ["Ge", "1a", 0.0463, 0, 0.6251], ["Ge", "1a", 0.0491, 0, 0.8825], ["Ge", "1a", 0.0589, 0, 0.1159], ["Ge", "1a", 0.2947, 0, 0.4347], ["Ge", "1a", 0.2957, 0, 0.6912], ["Ge", "1b", 0.5432, 0.5, 0.943], ["Ge", "1b", 0.5453, 0.5, 0.1826], ["Ge", "1b", 0.5572, 0.5, 0.4346], ["Ge", "1b", 0.5565, 0.5, 0.6899], ["Ge", "1b", 0.7943, 0.5, 0.1175], ["Ge", "1b", 0.8051, 0.5, 0.2469], ["Ge", "1b", 0.8059, 0.5, 0.5005], ["Ge", "1b", 0.806, 0.5, 0.7555], ["Si", "1a", 0.0475, 0, 0.3702], ["Si", "1a", 0.0568, 0, 0.4999], ["Si", "1a", 0.0568, 0, 0.2456], ["Si", "1a", 0.0564, 0, 0.7562], ["Si", "1a", 0.2816, 0, 0.9502], ["Si", "1a", 0.2951, 0, 0.182], ["Si", "1a", 0.2944, 0, 0.0485], ["Si", "1a", 0.3038, 0, 0.3085], ["Si", "1a", 0.3053, 0, 0.5622], ["Si", "1a", 0.3053, 0, 0.8185], ["Si", "1b", 0.547, 0.5, 0.5632], ["Si", "1b", 0.5475, 0.5, 0.3096], ["Si", "1b", 0.5472, 0.5, 0.0539], ["Si", "1b", 0.5473, 0.5, 0.8182], ["Si", "1b", 0.7958, 0.5, 0.6252], ["Si", "1b", 0.796, 0.5, 0.8798], ["Si", "1b", 0.8045, 0.5, 0.3707], ["P", "1b", 0.8347, 0.5, 1]], "relaxed_in": "r²SCAN", "starting_structure": "a calculated one from the Open Quantum Materials Database"}, "ground_state": {"method": "r²SCAN", "program": "our DFT code", "energy_above_hull_meV_per_atom": 69, "magnetic_order": "none"}, "run_times": {"this_property": ["Our DFT code, r²SCAN single point with Bader charges (32 atoms, 140 k-points): 64 s on 16 vCPUs (AMD EPYC)."]}}